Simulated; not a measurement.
{"property": "core-level binding energies and their shifts (XPS)", "surface": "bare NiSi(010), in the setting Pnma, whose b is the shortest axis", "species": "MeNH2 (methylamine), adsorbed whole. Its N is bonded to 1 Si of the surface.", "structure_from": "r²SCAN+rVV10 in our DFT code relaxed it, after a search with a learned potential. It's the lowest structure found in which the adsorbate stays whole, and its reactions, which may lead lower, weren't searched for. In that functional it lies at -1.64 eV from the clean slab and the free adsorbate.", "series": ["Core levels after adsorption of ammonia and the methylamines on bare NiSi(010), in the setting Pnma, whose b is the shortest axis, changing the number of methyl groups", "Core levels after adsorption of ammonia and the primary amines, RNH2, on bare NiSi(010), in the setting Pnma, whose b is the shortest axis, changing the group R", "Core levels after adsorption of MeNH2 on bare silicides and aluminides, changing the compound"], "slab": "The slab was cut from the bulk crystal, with 5 atomic layers. The lowest 2 are held at the bulk's places. Here its cell has 40 Ni, 40 Si, C, N and 5 H in all, on 1.13 nm², which makes 0.89 of the added species per nm². This five-layer slab takes a (1×2) distortion of up to 0.5 Å, which is calculated and not a measured one, and an adsorbate can change it. The clean face is metastable, as a rearranged form of a slab of 80 atoms lies about 0.1 eV lower in r²SCAN+rVV10.", "definition": "A binding energy is the energy that takes one electron out of that atom's core shell, with the other electrons relaxed and the nuclei held, as in the main line of an X-ray photoelectron spectrum (XPS). It counts from the Fermi level. For a shift from a gas, the clean face's work function is added. A shift is this line less the other, so that a positive one is a higher binding energy. Its initial-state part is the change in the depth of the shell's Kohn–Sham level without a hole, and its final-state part is the rest, which is negative where the hole is better screened. Satellites, multiplets and vibrations are left out.", "method": "Plane-wave PAW DFT in VASP 6.6.1, in r²SCAN, RPBE and PBEsol, all on that one structure, with a cutoff of 450 eV, real-space projectors, Gaussian smearing of 0.15 eV, a shifted 3×3 mesh, and the Coulomb kernel cut off across the vacuum. The PAW files are Ni, Si_GW, C, N_GW and H. Each energy is the difference of two self-consistent total energies, with and without the hole (ΔSCF). The hole is spherical and has no spin, and the rest of the core is frozen. The runs have no spin. The electron goes to the Fermi level. Our own classical correction, for a charge and its mirror image with the calculated dipole, takes out the repulsion of the hole's periodic images. Charges are Bader's, from critic2, and count the hole's own. They're only a rough guide to a shift, since a hole makes its atom's basin swell, and the border between two atoms of one element moves easily. So a species' gain of Bader electrons overstates what the hole draws from the slab, most of all where its atom is bonded to the surface. A bond here is a distance within about 0.4 Å of the sum of two covalent radii.", "scale": "The calculation gives only differences, so each functional is made to match one measured line of each element, which no shift depends on: N 1s at 405.52 eV in NH3 gas (as given by Jana and Herbert, 2023); C 1s at 290.84 eV in CH4 gas (as given by Wang and Chong, 2025); Si 2p3/2 at 107.1 eV in SiH4 gas (our estimate from the 107.3 eV that Ozaki et al., 2016 give for Si 2p, which we take for the doublet's centre); Ni 2p3/2 at 852.8 eV from the Fermi level in NiAl (as given by Hsu et al., 1988).", "known_errors": "Our lab check was on faces of metals, clean and with atoms or small molecules. r²SCAN missed 19 measured shifts of the substrate's own top atoms by 0.07 eV on average, or 20% of their mean size (RPBE by 0.06 eV and PBEsol by 0.06 eV), and by 0.1 at most, and had the right sign in 15 of the 15 of 0.2 eV or more. It missed 34 binding energies by 0.20 eV on average, or 0.05% (RPBE by 0.26 eV and PBEsol by 0.27 eV), and by 0.7 at most. In a change of those from one species or surface to another it missed by 0.29 eV, or 23% of the changes' mean size. That met our own marks. It had no case like this one, with such a species on this sort of substrate, so these values' errors may be larger. The scale of Ni is set in a metallic crystal, and carries over to other materials less well. On such scales r²SCAN's binding energies of gases were off from measurements by -0.1 to +0.1 eV for Sn, -1.2 to -0.3 eV for Ti, -1.1 to -0.3 eV for Cr, +0.3 to +0.4 eV for Fe and +0.2 to +0.9 eV for Co (at most 0.3%), and no other element was tested. A distance between such a line and another element's has that error too, and shifts between like compounds should be surer. On the molecules by which we chose the PAW files, r²SCAN's shifts differed on average from those of all-electron PySCF, whose whole core relaxes, by 0.04 eV for N (1%; 8 molecules; 0.02 eV in the final-state part alone), 0.05 eV for C (1%; 10 molecules; 0.03 eV in the final-state part alone), 0.18 eV for Si (7%; 6 molecules; 0.11 eV in the final-state part alone) and 0.08 eV for Ni (8%; 3 molecules; 0.23 eV in the final-state part alone). In tests on Al, Cu or Ru, a line moved by 0.02 eV on average and 0.07 at most with the holes twice as far apart, at the same coverage (6 holes, in PBEsol); by 0.01 eV on average and 0.02 at most with a finer k-mesh (6 holes, in PBEsol); by 0.04 eV on average and 0.14 at most with a cutoff of 600 eV and exact projectors (6 holes, in r²SCAN). At the top of a tall species the holes' distance moved one by 0.11 eV. No thicker slab of a metal was tested. No shift of a surface species from a free molecule was checked against measurements, and such a one also has the error of the face's vacuum level. The lines are for this coverage, and include the field of the species in the other cells. In three PBEsol tests outside metals, a quarter of the coverage moved a line by 0.14 to 0.37 eV, or 14 to 27% of the species' change to the vacuum level. A line also depends on its structure: bonds 0.02 Å shorter moved one molecule's Hf 4f by 0.22 eV.", "substrate": {"about": "Its own lines are of a hole in a supercell of 96 atoms of the bulk crystal, at the slab's calculated lattice. The scales' crystals have lattices of their own, so even a pure metal's line can differ a little from the one that sets its scale.", "binding_energy_eV": {"Ni 2p3/2": {"r²SCAN": 853.74, "RPBE": 853.68, "PBEsol": 853.66}, "Si 2p3/2": {"r²SCAN": 99.57, "RPBE": 99.68, "PBEsol": 99.77}}, "clean_face's_work_function_eV": {"r²SCAN": 4.72, "RPBE": 4.54, "PBEsol": 4.73}, "work_function_with_the_species_in_r²SCAN_eV": 3.83}, "lines": [{"line": "N 1s", "atom": "N1", "which_is": "N in MeNH2, bonded to 2 H and C, and to Si of the surface", "atoms_like_it_with_itself": 1, "bond_lengths_ang": {"H": [1.02, 1.02], "C": [1.48], "surface Si": [1.93]}, "height_over_the_clean_face's_outermost_heavy_atom_ang": 1.7, "binding_energy_eV": {"r²SCAN": 401.06, "RPBE": 401.0, "PBEsol": 400.99}, "shifts": [{"from": "free MeNH2's N bonded to 2 H and C", "eV": {"r²SCAN": 0.68, "RPBE": 0.46, "PBEsol": 0.57}, "initial-state_part_in_r²SCAN_eV": 3.94, "final-state_part_in_r²SCAN_eV": -3.26}], "in_r²SCAN": {"bader_charge_without_and_with_the_hole_e": [-1.44, -1.47], "species'_gain_of_bader_electrons_with_the_hole": 0.43, "correction_for_the_hole's_images_already_included_eV": -0.01}}, {"line": "C 1s", "atom": "C2", "which_is": "C in MeNH2, bonded to 3 H and N", "atoms_like_it_with_itself": 1, "bond_lengths_ang": {"H": [1.09, 1.09, 1.09], "N": [1.48]}, "height_over_the_clean_face's_outermost_heavy_atom_ang": 2.9, "binding_energy_eV": {"r²SCAN": 286.75, "RPBE": 286.69, "PBEsol": 286.62}, "shifts": [{"from": "free MeNH2's C bonded to 3 H and N", "eV": {"r²SCAN": -0.13, "RPBE": -0.33, "PBEsol": -0.26}, "initial-state_part_in_r²SCAN_eV": 2.22, "final-state_part_in_r²SCAN_eV": -2.35}], "in_r²SCAN": {"bader_charge_without_and_with_the_hole_e": [0.23, -0.83], "species'_gain_of_bader_electrons_with_the_hole": 0.41, "correction_for_the_hole's_images_already_included_eV": -0.06}}, {"line": "Si 2p3/2", "atom": "Si3", "which_is": "surface Si bonded to 4 Ni and Si, and to N of the species", "atoms_like_it_with_itself": 1, "bond_lengths_ang": {"Ni": [2.24, 2.33, 2.36, 2.4], "Si": [2.45], "species N": [1.93]}, "height_over_the_clean_face's_outermost_heavy_atom_ang": 0.0, "binding_energy_eV": {"r²SCAN": 99.83, "RPBE": 99.9, "PBEsol": 99.99}, "shifts": [{"from": "the substrate's own line", "eV": {"r²SCAN": 0.27, "RPBE": 0.22, "PBEsol": 0.23}, "initial-state_part_in_r²SCAN_eV": 0.16, "final-state_part_in_r²SCAN_eV": 0.11}], "in_r²SCAN": {"bader_charge_without_and_with_the_hole_e": [0.75, 0.0], "correction_for_the_hole's_images_already_included_eV": 0.0}}], "agreement_of_the_functionals": {"shifts_whose_sign_they_agree_on": 3, "shifts_whose_sign_they_disagree_on": 0, "their_mean_span": "0.15 eV, or 43% of the shifts' mean size"}, "clean_face's_top_atoms'_binding_energies_in_r²SCAN_eV": ["Si bonded to 4 Ni and Si, 0.0 Å deep: 98.99", "Si bonded to 5 Ni, 0.0 Å deep: 99.49", "Si bonded to 6 Ni and Si, 1.7 Å deep: 99.35"], "structure": {"about": "In Å, with z along the outward normal. The atoms with lines are numbered, and the rest of the species and the slab's nearest atoms follow.", "cell_ang": [[10.179, 0.0, 0.0], [0.0, 11.095, 0.0], [0.0, 0.0, 21.0]], "atoms": ["N1 0.00 0.00 0.00", "C2 -0.60 0.74 1.13", "Si3 -0.38 0.75 -1.74", "H -0.37 0.25 2.08", "H -0.21 1.76 1.13", "H -1.68 0.78 0.99", "H -0.33 -0.97 -0.02", "H 1.02 -0.06 0.10", "Ni -2.07 2.21 -1.79", "Ni -1.95 -0.29 -3.09", "Ni 0.51 2.94 -1.87", "Ni 0.60 -0.90 -3.18", "Si 1.53 1.31 -3.17", "Si 2.20 -1.96 -1.72", "Ni 0.48 -3.35 -1.77", "Si -1.07 3.22 -3.45", "Si -2.90 -1.91 -1.65", "Si -0.33 0.25 -4.96", "Ni 3.03 2.19 -1.75", "Si -3.58 1.33 -3.21", "Si -1.04 -2.51 -3.20"]}, "run_times": ["the ground state of a slab in VASP, in PBEsol and then RPBE and then r²SCAN (87 atoms): 1,297 s on 16 vCPUs (Intel Xeon).", "a core hole of a slab in VASP, in PBEsol and then RPBE and then r²SCAN, 3 runs (87 atoms): 1,274 to 1,716 s each on 16 vCPUs (AMD EPYC, Intel Xeon)."]}